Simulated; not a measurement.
{"formula": "CsNdS4", "space_group": "P4/nbm", "property": "relaxed structure and formation energy", "method": {"name": "r²SCAN+rVV10", "program": "our DFT code"}, "notes": ["A learned potential took the relaxation's first steps, and DFT finished it. No distortion of lower symmetry was looked for, except any that an order of spins or orbitals brings, so the crystal may be unstable against one.", "The hull is built from a list of measured and predicted phases of these elements, in the same method. Most of those were relaxed by a learned potential and then loosely by DFT, which in a few left the potential's cell as it was.", "The formation energy is relative to bcc Cs, double hcp Nd and orthorhombic S₈.", "Our list of phases has no other structure of this formula, so none was compared.", "Nd is calculated as trivalent, with its 4f electrons held in the core, so their moment and levels are left out. Its PAW file is pslibrary's, regenerated with an added f projector that was set by agreement with VASP.", "Holding 4f in the core leaves false steps in formation energy from one lanthanide to the next. The energy above the hull mostly cancels these steps. A frozen 4f shell overstates the lanthanides' contraction. In our r²SCAN tests against measured cells, insulators' volumes were typically 2% too large with Pr or Nd and 1 to 2% too small with Dy to Tm, against 0.5% too large with Y, La or Lu.", "The gap in r²SCAN+rVV10 is typically 20 to 30% too narrow, by our tests."], "values": {"formation_energy_eV_per_atom": -1.466, "energy_above_hull_meV_per_atom": 10, "band_gap_eV": 1.41, "gap_is_direct": false, "least_direct_gap_eV": 1.66, "density_g_per_cm3": 4.22, "volume_Å3_per_atom": 26.61, "magnetic_order_without_4f_moments": "none", "dimensions_of_bonding": 3, "is_polar": false, "nearest_neighbours_Å": {"S–S": 2.1, "Nd–S": 2.94, "Cs–S": 3.58}, "neighbours": {"Cs": "8 S at 3.58 Å", "Nd": "8 S at 2.94 Å [NdS₈ square antiprism]", "S": "1 S at 2.10 Å, 2 Nd at 2.94 Å and 2 Cs at 3.58 Å"}, "lowest_mixture_of_other_formulas": [{"formula": "Cs2S5", "space_group": "P2_12_12_1", "share_of_atoms": 0.486, "formation_energy_eV_per_atom": -0.779, "structure_is_from": "the Materials Project"}, {"formula": "Nd10S19", "space_group": "P4_2/n", "share_of_atoms": 0.403, "formation_energy_eV_per_atom": -2.134, "structure_is_from": "the Materials Project"}, {"formula": "CsNdS2", "space_group": "P6_3/mmc", "share_of_atoms": 0.111, "formation_energy_eV_per_atom": -2.136, "structure_is_from": "the Materials Project"}], "energy_above_that_mixture_meV_per_atom": 10}, "structure": {"origin_choice": 2, "cell": {"a": 6.076, "c": 8.649}, "sites": [["Cs", "2a", 0.25, 0.25, 0], ["Nd", "2b", 0.25, 0.25, 0.5], ["S", "8m", 0.1276, 0.8724, 0.3059]], "relaxed_in": "r²SCAN+rVV10", "before_relaxation": {"source": "a calculated one from the Alexandria database", "space_group": "P4/nbm", "origin_choice": 2, "cell": {"a": 6.126, "c": 8.765}, "sites": [["Cs", "2a", 0.25, 0.25, 0], ["Nd", "2b", 0.25, 0.25, 0.5], ["S", "8m", 0.1281, 0.8719, 0.308]]}}, "notes_on_the_results": {"notes": ["Through its 8 S, Nd shares edges with 4 Nd. That count leaves out Cs.", "The relaxed crystal is itself among the listed phases, one from Alexandria.", "No moments survive from a start with parallel spins.", "The band gap is indirect, from Γ to a point near k = (0.28, 0.28, 0). The least direct gap lies at Γ. Here k is in the reciprocal axes of the conventional cell."], "on_the_method": {"known_error": "On compounds with a large volume per atom in our tests, it missed measured formation enthalpies by 0.06 eV per atom and volumes by 1.7% on average. Its competing phases and elements may have used any of our builds. Put on one zero, their energies agreed within 0.13 meV per atom in nine of ten, but about one magnetic run in fifty ended in another state."}}, "run_times": {"relaxation_and_ground_state": ["The learned potential PET-OMat, first guess at the structure, which DFT may not use (12 atoms): 10 s on 4 vCPUs (Intel Xeon).", "Our DFT code, r²SCAN+rVV10 single point, 2 runs (12 atoms): 14 s (108 k-points) and 16 s (36 k-points, spin-polarised) on 4 vCPUs (Intel Xeon).", "Our DFT code, r²SCAN+rVV10 relaxation (12 atoms, 36 k-points, 5 steps): 17 s on 4 vCPUs (Intel Xeon).", "Our DFT code, r²SCAN+rVV10 single point with band energies (12 atoms, 36 k-points, bands at 65 k-points): 10 s on 16 vCPUs (Intel Xeon).", "Our DFT code, r²SCAN+rVV10 single point with band energies (12 atoms, 36 k-points, bands at 17 k-points): 12 s on 4 vCPUs (Intel Xeon).", "Together these used 7.3 vCPU-minutes."]}}